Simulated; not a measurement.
{"formula": "Ti6ZnTe2", "space_group": "P-62m", "property": "plasma frequency and Fermi velocity", "method": {"name": "r²SCAN", "program": "The DFT code and BoltzTraP2 26.3.1", "known_error": "In our tests on 28 metals, its plasma frequencies missed the measured ones by 13% in the median and were mostly too high, most of all in the magnets Fe and FeSn, at 1.7 and 2.6 times the measured."}, "notes": ["BoltzTraP2 interpolated the bands from 140 irreducible k-points. The sums over the Fermi surface are at 300 K, without spin–orbit coupling. The plasma frequency is Drude's, unscreened. All electrons are taken to have one mean free path λ, which isn't calculated. Correlations that make electrons heavier are left out."], "structure": {"cell": {"a": 7.074, "c": 3.722}, "sites": [["Ti", "3f", 0.3992, 0, 0], ["Ti", "3g", 0.7621, 0, 0.5], ["Zn", "1a", 0, 0, 0], ["Te", "2d", "1/3", "2/3", 0.5]], "relaxed_in": "r²SCAN", "starting_structure": "a calculated one from the Open Quantum Materials Database"}, "values": {"plasma_frequency_eV": 1.56, "rms_fermi_velocity_1e5_m_per_s": 1.98, "resistivity_times_mean_free_path_1e-16_ohm_m2": 42.5, "lowest_plasma_frequency_eV": 1.33, "highest_plasma_frequency_eV": 1.95, "resistivity_times_mean_free_path_along_best_axis_1e-16_ohm_m2": 30.0, "resistivity_times_mean_free_path_along_worst_axis_1e-16_ohm_m2": 53.6}, "ground_state": {"method": "r²SCAN", "program": "dft", "energy_above_hull_meV_per_atom": 33, "magnetic_order": "none"}, "notes_on_the_results": {"notes": ["The plasma frequency is 1.33 eV in the ab plane and 1.95 along c, with a root mean square of 1.56. On their own k-mesh, these sums have 0.43 states per eV and atom at the Fermi level.", "The resistivity times λ is 53.6 × 10⁻¹⁶ Ω m² in the ab plane and 30.0 along c, with a harmonic mean of 42.5."]}, "run_times": {"this_property": ["r²SCAN single point with band energies (9 atoms, 396 k-points, bands at 56 k-points): 23 s on 4 vCPUs (AMD EPYC).", "r²SCAN single point with band energies, 2 runs (9 atoms, 396 k-points): 13 s (bands at 140 k-points) and 16 s (bands at 320 k-points) on 16 vCPUs (AMD EPYC).", "BoltzTraP2, band interpolation and Boltzmann transport, 2 runs (9 atoms, 8 bands): 3 s (56 irreducible k-points) and 3 s (140 irreducible k-points) on 4 vCPUs (AMD EPYC).", "Together these used 9.7 vCPU-minutes."]}}